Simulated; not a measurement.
{"formula": "ScAsS3", "space_group": "Pnma", "property": "Seebeck coefficient against doping and temperature", "of": {"carriers": "electrons"}, "method": {"name": "Boltzmann equation at a constant relaxation time, on HSE06's bands with spin–orbit coupling, as our own script fitted them to its levels and r²SCAN's", "program": "The DFT code and BoltzTraP2 26.3.1", "known_error": "In our only tests with gaps over 1 eV in r²SCAN, on three oxides and TiCoSb, whose gaps reach 2.2 eV, it fell short of all 14 measured coefficients, typically by a third. Our checks add no k-points between the lines that a note describes, so a value can occasionally be off by several times what they show, above all where many bands cross near an edge, as in a supercell."}, "notes": ["Each mass is that of one parabolic band with as many electrons and the same conductivity or Seebeck coefficient.", "While one sign of carrier conducts, the coefficient depends on how the relaxation time changes with energy, and not on its length. The second set of values has scattering in proportion to the density of states, which in doped crystals missed measurements by more, nearly always falling short, and sometimes had the wrong sign.", "The highest power factor is sought among the dopings of 10¹⁷ to 10²¹ per cm³ that give the coefficient the carriers' own sign, and leave the Fermi level within 0.5 eV of the gap.", "Doping only moves the Fermi level in the static crystal's bands, which is crude at 10²¹ per cm³. Phonon drag and polarons are left out, and whether the crystal can be so doped or so heated isn't calculated."], "caution": "Some of these results are doubtful; see the notes after them.", "structure": {"cell": {"a": 9.532, "b": 3.614, "c": 12.889}, "sites": [["Sc", "4c", 0.1503, 0.25, 0.0364], ["As", "4c", 0.0607, 0.25, 0.639], ["S", "4c", 0.1624, 0.25, 0.478], ["S", "4c", 0.304, 0.25, 0.2062], ["S", "4c", 0.4926, 0.25, 0.6183]], "relaxed_in": "r²SCAN+rVV10", "starting_structure": "a calculated one from the Alexandria database"}, "values": {"net_doping_per_cm3": [1e+18, 1e+19, 1e+20, 1e+21], "seebeck_coefficient_microvolt_per_K": {"300 K": [-596, -399, -205, -16], "600 K": [-645, -446, -246, -35], "900 K": [-665, -467, -266, -52]}, "seebeck_coefficient_with_scattering_by_density_of_states_microvolt_per_K": {"300 K": [-576, -380, -207, -32], "600 K": [-670, -472, -277, -58], "900 K": [-699, -500, -301, -77]}, "seebeck_coefficient_by_axis_microvolt_per_K": {"a": {"300 K": [null, null, null, null], "600 K": [null, null, null, null], "900 K": [null, null, null, null]}, "b": {"300 K": [-599, -401, -207, -17], "600 K": [-646, -448, -248, -35], "900 K": [-666, -468, -267, -52]}, "c": {"300 K": [-511, -313, null, null], "600 K": [null, null, null, null], "900 K": [null, null, null, null]}}, "conductivity_over_relaxation_time_1e18_per_ohm_m_s": {"300 K": [0.056, 0.56, 5.5, 50], "600 K": [0.054, 0.54, 5.4, 49], "900 K": [0.053, 0.53, 5.2, 48]}, "conductivity_over_relaxation_time_by_axis_1e18_per_ohm_m_s": {"a": {"300 K": [null, null, null, null], "600 K": [null, null, null, null], "900 K": [null, null, null, null]}, "b": {"300 K": [0.16, 1.6, 16, 150], "600 K": [0.16, 1.6, 16, 150], "900 K": [0.16, 1.6, 16, 140]}, "c": {"300 K": [0.0036, 0.035, null, null], "600 K": [null, null, null, null], "900 K": [null, null, null, null]}}, "undoped_seebeck_coefficient_microvolt_per_K": {"900 K": -564}, "undoped_seebeck_coefficient_with_scattering_by_density_of_states_microvolt_per_K": {"900 K": -824}, "undoped_seebeck_coefficient_by_axis_microvolt_per_K": {"a": {"900 K": 922}, "b": {"900 K": -705}, "c": {"900 K": 733}}, "undoped_conductivity_over_relaxation_time_1e18_per_ohm_m_s": {"900 K": 0.00098}, "undoped_conductivity_over_relaxation_time_by_axis_1e18_per_ohm_m_s": {"a": {"900 K": 0.00015}, "b": {"900 K": 0.0027}, "c": {"900 K": 0.00012}}, "undoped_carriers_of_each_sign_per_cm3": {"900 K": 1.5e+16}, "fermi_level_above_the_conduction_band_bottom_eV": {"300 K": [-0.11, -0.05, 0.01, 0.24], "600 K": [-0.28, -0.16, -0.03, 0.25], "900 K": [-0.45, -0.27, -0.08, 0.26]}, "conductivity_mass_in_electron_masses": {"300 K": [0.51, 0.51, 0.51, 0.57], "600 K": [0.52, 0.52, 0.53, 0.57], "900 K": [0.54, 0.54, 0.54, 0.58]}, "seebeck_mass_in_electron_masses": {"300 K": [2.2, 2.2, 2.2, 0.55], "600 K": [1.6, 1.6, 1.5, 0.59], "900 K": [1.3, 1.3, 1.2, 0.58]}, "highest_power_factor_over_relaxation_time_1e10_W_per_m_K2_s": {"300 K": 24, "600 K": 36, "900 K": 44}, "doping_at_that_power_factor_per_cm3": {"300 K": 2e+20, "600 K": 2e+20, "900 K": 2e+20}, "seebeck_coefficient_at_that_power_factor_microvolt_per_K": {"300 K": -169, "600 K": -185, "900 K": -187}, "gap_of_these_bands_eV": 1.58}, "ground_state": {"method": "r²SCAN+rVV10", "program": "dft", "energy_above_hull_meV_per_atom": 48, "magnetic_order": "none"}, "notes_on_the_results": {"notes": ["The bands are r²SCAN's, corrected by a fit to HSE06's own levels at 36 k-points. Near the edges the fit misses a point that is left out of it by about 4 meV, on average.", "The bands have a gap of 1.58 eV, against a gap of 1.05 eV in r²SCAN with spin–orbit coupling.", "The sums count the calculated bands' states within 1.2 eV of the band edges, with BoltzTraP2's limit on the Fermi function's argument (fd._FD_XMAX) set to 60. For the second set, our script finds the mean squared velocity at each energy in bins of 0.005 meV, on up to eight randomly shifted k-meshes.", "BoltzTraP2 interpolated the bands from 725 k-points that symmetry leaves distinct, and misses further points near the edges by about 1 meV. The crystal's lattice planes lie up to 12.9 Å apart, so each k-point near a band edge was put on a line of 16 across the zone, at right angles to those planes. As a check, the sums were repeated with lines of half as many, and with a Fourier series that is smoother from one line to the next, each time with other random shifts. That changes the given tables of Seebeck coefficients and conductivities by 2% or less, with a coefficient's size taken as at least 86 μV/K and at most 500. The values along an axis are null wherever it conducts under 2% as well as the best, since the fit's errors of a few meV can exceed the bands' own dispersion along it.", "The undoped values hang on the gap, and the coefficient above all on the assumption that electrons and holes have the same relaxation time. At 900 K they hold only for a perfect crystal, since a real one's defects can outnumber so few carriers. At 300 and 600 K so few carriers cross the gap that they aren't given.", "The values without an axis are for grains of all orientations side by side. It can conduct under 5% as well along a and along c as it does at best, so the coefficient there is of little use.", "The remaining notes are on the crystal's structure and ground state.", "At its size, the gap in r²SCAN+rVV10 is typically 20 to 40% too narrow, by our tests, and can be under half the real one."]}, "run_times": {"this_property": ["r²SCAN single point, 2 runs (20 atoms): 14 s (20 k-points) and 29 s (84 k-points) on 4 vCPUs (AMD EPYC).", "r²SCAN single point with band energies (20 atoms, 20 k-points, bands at 66 k-points): 11 s on 16 vCPUs (AMD EPYC).", "r²SCAN single point with band energies, 4 runs (20 atoms, 20 k-points): from 13 s (bands at 5 k-points) to 19 s (bands at 14 k-points) on 4 vCPUs (AMD EPYC), summing to 66 s.", "r²SCAN+SOC single point with band energies, 9 runs (20 atoms, 20 k-points): from 19 s (bands at 6 k-points) to 71 s (bands at 76 k-points) on 16 vCPUs (AMD EPYC), summing to 6.3 min.", "Gaussian-process model of a hybrid's correction to the bands, 3 runs: 2 to 4 s each on 4 vCPUs (AMD EPYC), summing to 9 s.", "HSE06+SOC single point with band energies, 3 runs (20 atoms, 10 k-points, light settings): from 80 s (bands at 9 k-points) to 1.8 min (bands at 12 k-points) on 32 vCPUs (AMD EPYC), summing to 4.7 min.", "r²SCAN+SOC single point with band energies, 4 runs (20 atoms, 20 k-points): from 2.1 min to 2.7 min (both of those: bands at 79 k-points) on 16 vCPUs (Intel Xeon), summing to 9.2 min.", "BoltzTraP2, band interpolation and Boltzmann transport, 3 runs (20 atoms, 15 bands): from 17 s to 20 s (both of those: 725 irreducible k-points) on 4 vCPUs (Intel Xeon), summing to 55 s.", "Together these used 6.9 vCPU-hours."]}}